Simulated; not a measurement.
{"material": "amorphous InGaZnO₄", "defect": "Ni in place of In", "method": "These results are calculated by density functional theory, in the hybrid HSE06 unless a key names another functional. The film is modelled by 6 periodic cells, with no surface, which were chosen from 8 for a low energy and a wide gap. First the learned potential PET-MAD-S 1.6 quenched them from the melt at about 60 K/ps, with springs to keep hot anions from pairing. r²SCAN then aged each by keeping whichever of over 100 local disturbances lowered it, and r²SCAN+rVV10 relaxed it to zero stress. Plain r²SCAN then relaxed its atoms once more. Each site is a random In atom of a cell. The film only relaxes about the defect, and isn't melted or annealed with it, so an impurity that was there during growth may be bonded otherwise. Our plane-wave PAW DFT code relaxed each charge at fixed volume and spin, first in r²SCAN (500 eV) from distorted starts and from the neighbouring charges' structures, and then in HSE06 (450 eV) from the best of those, at the k-point (¼, ¼, ¼), with Γ too for the band edges. Spin–orbit coupling and zero-point motion are left out. Charged cells have Kumagai and Oba's correction, and vertical levels that of Gake et al., both in our own code, with the film's dielectric constants from perturbation theory in r²SCAN, at Γ in one to three of its cells.", "known_error": "In our tests, mostly on vacancies, H and main-group guests in oxides and nitrides, a site's thermodynamic level in HSE06 moved by 0.05 eV in VASP at the same structures (root mean square), by 0.2 in a cell four times as large, and by 0.2 with 60% more starts, which moved a mean of six sites by 0.1. Most hardly moved, and a few by 1 eV or more. Those starts moved HSE06's vertical levels by 0.4 eV, and formation energies in both HSE06 and r²SCAN by 0.2, apart from two sites in Si₃N₄. Where we compared them, HSE06's gaps of such cells lay from about 1.5 eV under measured ones (SiO₂ and AlN) to about 1 over (Nb₂O₅), so whether a level near an edge is in a real film's gap isn't settled.", "check_against_measurements": "In HSE06, eleven vertical levels in amorphous oxides were 0.9 eV from measured absorption, photoemission and detrapping energies (root mean square), which misses our bar of 0.6, though an absorption also has the attraction that these leave out. The error in a change was 1.2 eV, against 2.1 for predicting none. HSE06's thermodynamic levels in two silicate glasses failed against redox potentials in melts: under 80% of pairs were in order, and changes were worse than predicting none. A melt compensates each charge and these cells don't, and the errors follow the defect's charge, by about 1 eV for each unit.", "definitions": "A level is the Fermi level at which two relaxed charges are equal in energy, whatever barrier lies between them. A vertical level keeps the atoms of its first charge, and has no attraction between electron and hole. Each method's edges are its own highest filled and lowest empty levels of the same cell with nothing added. They can be tail states, and they and the film's own traps can lie on the miscoordinated atoms that a fast quench leaves. U is the level at which a charge gains an electron less that at which it loses one. It is given only at sites where every carrier is on or beside the defect, and the spin on the Ni changes in both steps with no bond between anions made or broken, so its mean needn't be the difference of the mean levels. A carrier counts as spread if under about half of it lies in a sphere of 15 atoms' volume. So small a cell can't hold a shallow, hydrogen-like state. A state with no unpaired electron is spin-restricted. Each method has its own state of each charge, which is the lowest that it found, except that one with a spread carrier has to be 0.7 eV lower to count, and one with a carrier trapped elsewhere 0.5 eV. Charges that weren't tried can be lower, as the film itself can trap further carriers. A bond is any contact within 0.45 Å of the covalent radii's sum that no third atom bridges at over 80°. Formation energies have the Fermi level at the method's own valence edge, and exchange atoms with fcc Ni and tetragonal In. They leave out what the glass itself gained, where undoing the defect shows a gain. If the Ni held all the change, its formal valence would be the charge plus 3. An atom's spin or share is that in its Voronoi cell.", "charges_tried": ["+1", "0", "−1", "−2"], "site": "2 of 6", "place_angstrom": [5.02, 1.25, 7.4], "bonds_of_the_In_that_was_there_in_r2scan": "O at 2.04, O at 2.07, O at 2.17, O at 2.17, O at 2.29 Å", "the_host_cells_atoms_by_number_of_bonds_in_r2scan": {"Ga": {"4": 6, "5": 8, "6": 1}, "In": {"5": 10, "6": 5}, "O": {"3": 24, "4": 36}, "Zn": {"4": 9, "5": 6}}, "structure_before_relaxing_made_from_the_r2scan_host": {"lattice_angstrom": [[10.762, 0.066, 0.097], [0.063, 10.805, 0.177], [0.095, 0.18, 10.939]], "positions_angstrom": {"Ga1": [2.59, 1.94, 9.95], "Ga2": [9.46, 5.18, 1.3], "Ga3": [8.39, 5.13, 3.94], "Ga4": [1.26, 4.55, 8.1], "Ga5": [6.29, 9.72, 11.12], "Ga6": [4.01, 0.73, 1.12], "Ga7": [6.74, 2.55, 2.58], "Ga8": [10.68, 6.8, 5.81], "Ga9": [8.2, 8.57, 4.91], "Ga10": [0.87, 7.82, 10.65], "Ga11": [3.27, 10.95, 4.59], "Ga12": [10.82, 9.31, 8.26], "Ga13": [5.03, 8.96, 6.16], "Ga14": [10.84, 10.17, 5.41], "Ga15": [7.65, 3.0, 7.92], "In16": [9.28, 6.02, 9.02], "In17": [0.11, 2.49, 3.29], "In18": [4.53, 4.32, 8.61], "In19": [1.58, 4.73, 0.12], "In20": [3.79, 6.86, 1.08], "In21": [2.47, 7.81, 7.76], "In22": [6.45, 4.66, 0.59], "In23": [7.12, 6.26, 6.6], "In24": [5.58, 7.35, 9.18], "In25": [9.94, 1.98, 0.24], "In26": [10.5, 1.49, 8.12], "In27": [7.66, 9.73, 8.04], "In28": [9.11, 10.71, 2.88], "In29": [1.54, -0.77, 1.87], "O30": [0.79, 1.58, 9.8], "O31": [6.65, 2.2, 6.33], "O32": [8.01, 4.81, 7.81], "O33": [10.56, 5.55, 7.14], "O34": [3.7, 5.92, 4.23], "O35": [1.93, 3.27, 3.97], "O36": [2.5, 5.78, 7.56], "O37": [8.74, 2.41, 9.47], "O38": [5.19, 3.3, 3.35], "O39": [0.21, 6.23, 1.0], "O40": [3.24, 0.99, 2.78], "O41": [0.17, 4.73, 9.59], "O42": [0.91, 6.65, 4.17], "O43": [9.47, 10.35, 9.03], "O44": [1.7, 10.01, 4.28], "O45": [2.45, 6.85, 10.43], "O46": [6.78, 5.02, 4.88], "O47": [5.78, 6.3, 1.88], "O48": [5.98, 2.78, 8.81], "O49": [10.55, 3.63, 1.44], "O50": [3.52, 1.16, 5.84], "O51": [9.92, 0.97, 4.46], "O52": [4.34, 8.73, 8.19], "O53": [4.11, 3.74, 6.53], "O54": [4.89, 8.53, 10.82], "O55": [5.25, 6.01, 7.52], "O56": [10.02, 9.07, 4.0], "O57": [6.51, 7.97, 5.59], "O58": [0.98, 3.03, 7.03], "O59": [4.65, 9.75, 4.46], "O60": [8.87, 6.41, 2.65], "O61": [7.66, 8.47, 0.38], "O62": [3.41, 2.37, 0.53], "O63": [7.3, 1.08, 3.52], "O64": [8.87, 6.82, 5.34], "O65": [8.54, 0.46, 0.73], "O66": [9.07, 2.29, 6.86], "O67": [7.85, 4.05, 2.41], "O68": [2.81, 10.54, 0.41], "O69": [7.53, 7.61, 8.38], "O70": [5.66, 10.69, 1.51], "O71": [9.84, 4.11, 4.41], "O72": [6.04, 10.35, 6.89], "O73": [6.3, 2.59, 0.79], "O74": [10.92, 0.94, 1.97], "O75": [0.5, 8.24, 6.59], "O76": [1.64, 9.1, 9.21], "O77": [10.29, 7.79, 9.43], "O78": [2.63, 3.78, 9.35], "O79": [3.59, 0.92, 8.82], "O80": [8.37, 5.52, 10.86], "O81": [0.57, 10.71, 7.01], "O82": [2.87, 4.91, 1.76], "O83": [3.44, 7.96, 5.93], "O84": [5.09, 5.59, 10.27], "O85": [6.61, 10.75, 9.64], "O86": [8.71, 9.92, 6.14], "O87": [10.83, 8.96, 1.07], "O88": [7.55, 9.1, 3.23], "O89": [2.63, 8.15, 2.28], "Zn90": [9.31, 9.74, 10.92], "Zn91": [3.38, 3.04, 2.48], "Zn92": [2.5, 2.79, 5.85], "Zn93": [7.36, 7.53, 2.01], "Zn94": [2.01, 5.19, 3.55], "Zn95": [7.1, 1.61, 10.35], "Zn96": [2.75, 7.88, 4.16], "Zn97": [6.07, 10.35, 3.41], "Zn98": [5.56, 3.35, 5.28], "Zn99": [5.35, 5.39, 3.52], "Zn100": [10.04, 3.86, 6.28], "Zn101": [10.63, 7.55, 2.73], "Zn102": [8.13, 1.13, 5.47], "Zn103": [3.49, 9.87, 9.66], "Zn104": [3.84, 5.79, 6.11], "Ni105": [5.02, 1.25, 7.4]}}, "gap_in_hse06_ev": 2.61, "gap_in_r2scan_ev": 1.39, "levels": [{"charges": "+1/0", "above_valence_edge_in_hse06_ev": 0.57, "below_conduction_edge_in_hse06_ev": 2.05, "above_valence_edge_in_r2scan_ev": -0.01, "notes_on_hse06": ["Here the spin changes on the atoms beside the Ni, and hardly on the Ni itself."]}, {"charges": "0/−1", "above_valence_edge_in_hse06_ev": 1.53, "below_conduction_edge_in_hse06_ev": 1.08, "above_valence_edge_in_r2scan_ev": 1.04}, {"charges": "−1/−2", "above_valence_edge_in_hse06_ev": null, "below_conduction_edge_in_hse06_ev": null, "notes_on_hse06": ["Here there is no value, as a carrier is spread over the cell at charge −2."]}], "vertical_levels": [{"from_charge": "+1", "to_charge": "0", "above_valence_edge_in_hse06_ev": 1.91, "below_conduction_edge_in_hse06_ev": 0.71}, {"from_charge": "0", "to_charge": "−1", "above_valence_edge_in_hse06_ev": 2.74, "below_conduction_edge_in_hse06_ev": -0.12, "notes_on_hse06": ["Here it lies within the conduction band."]}, {"from_charge": "−1", "to_charge": "0", "above_valence_edge_in_hse06_ev": 0.36, "below_conduction_edge_in_hse06_ev": 2.25}], "states_in_hse06": [{"charge": "+1", "unpaired_electrons": 4, "carriers": "on or beside the defect", "lowest_of_the_charges_tried_at_fermi_levels": "below 0.57 eV", "formation_energy_in_r2scan_ev": 2.61, "correction_included_in_hse06_ev": 0.1, "bonds_of_the_added_Ni": "O at 1.81, O at 1.84, O at 1.89, O at 1.94 Å", "atoms_with_most_spin": [{"atom": "Ni105", "spin": 2.11}, {"atom": "O72", "spin": 0.84, "from_the_added_atom_angstrom": 1.9, "bonds": "Ni at 1.94, Ga at 1.95, In at 2.28 Å"}, {"atom": "O79", "spin": 0.25, "from_the_added_atom_angstrom": 1.8, "bonds": "Ni at 1.81, Ga at 1.88, Zn at 2.06 Å"}, {"atom": "O31", "spin": 0.23, "from_the_added_atom_angstrom": 1.9, "bonds": "Ni at 1.89, Zn at 1.96, Ga at 2.10 Å"}], "other_minima": [{"uncorrected_energy_over_this_in_hse06_ev": 0.44, "unpaired_electrons": 2}, {"uncorrected_energy_over_this_in_hse06_ev": 0.47, "unpaired_electrons": 0}], "unpaired_electrons_tried_in_either_method": [0, 2, 4], "starts": {"HSE06": 3, "r²SCAN": 23}, "largest_force_ev_per_angstrom": 0.034, "relaxed_positions_of_atoms_that_moved_over_0.15_angstrom": {"Ga2": [9.34, 5.08, 1.33], "Ga14": [10.98, 10.21, 5.37], "Ga15": [7.57, 3.04, 8.1], "In18": [4.39, 4.39, 8.57], "In22": [6.33, 4.41, 0.15], "O31": [6.3, 2.08, 6.73], "O32": [8.18, 4.8, 7.7], "O33": [10.63, 5.68, 7.16], "O47": [5.77, 6.17, 1.8], "O48": [6.15, 3.43, 9.22], "O56": [9.99, 9.11, 4.14], "O59": [4.75, 9.87, 4.51], "O66": [8.86, 2.31, 6.88], "O67": [8.03, 3.95, 2.49], "O68": [2.86, 10.68, 0.3], "O72": [5.66, 10.34, 7.13], "O73": [6.33, 2.49, 0.91], "O79": [3.76, 1.02, 8.71], "O84": [4.91, 5.72, 10.25], "O86": [8.35, 10.02, 6.2], "O89": [2.77, 8.21, 2.2], "Zn95": [7.27, 1.49, 10.54], "Zn100": [9.84, 4.0, 6.43], "Ni105": [4.67, 1.23, 7.16]}}, {"charge": "0", "unpaired_electrons": 3, "carriers": "on or beside the defect", "lowest_of_the_charges_tried_at_fermi_levels": "above 0.57 eV and below 1.53 eV", "formation_energy_in_r2scan_ev": 2.6, "bonds_of_the_added_Ni": "O at 1.83, O at 1.83, O at 1.90, O at 1.90 Å", "atoms_with_most_spin": [{"atom": "Ni105", "spin": 2.13}, {"atom": "O72", "spin": 0.24, "from_the_added_atom_angstrom": 1.8, "bonds": "Ni at 1.83, Ga at 1.89, In at 2.14 Å"}, {"atom": "O79", "spin": 0.19, "from_the_added_atom_angstrom": 1.8, "bonds": "Ni at 1.83, Ga at 1.87, Zn at 2.05 Å"}, {"atom": "O31", "spin": 0.18, "from_the_added_atom_angstrom": 1.9, "bonds": "Ni at 1.90, Zn at 1.93, Ga at 1.99 Å"}], "other_minima": [{"uncorrected_energy_over_this_in_hse06_ev": 0.3, "unpaired_electrons": 1}], "unpaired_electrons_tried_in_either_method": [1, 3], "starts": {"HSE06": 3, "r²SCAN": 21}, "largest_force_ev_per_angstrom": 0.016, "relaxed_positions_of_atoms_that_moved_over_0.15_angstrom": {"Ga2": [9.34, 5.08, 1.34], "Ga15": [7.55, 3.04, 8.09], "In22": [6.32, 4.41, 0.17], "In25": [10.07, 1.9, 0.26], "O31": [6.28, 2.22, 6.8], "O32": [8.19, 4.79, 7.7], "O47": [5.78, 6.15, 1.8], "O48": [6.16, 3.44, 9.27], "O53": [3.96, 3.82, 6.5], "O66": [8.85, 2.27, 6.87], "O67": [8.04, 3.93, 2.51], "O68": [2.87, 10.64, 0.31], "O72": [5.86, 10.4, 6.97], "O73": [6.34, 2.49, 0.93], "O79": [3.77, 0.99, 8.71], "O84": [4.89, 5.7, 10.26], "O86": [8.54, 9.96, 6.19], "Zn95": [7.26, 1.5, 10.53], "Zn100": [9.84, 3.96, 6.44], "Ni105": [4.81, 1.08, 7.2]}}, {"charge": "−1", "unpaired_electrons": 2, "carriers": "on or beside the defect", "lowest_of_the_charges_tried_at_fermi_levels": "above 1.53 eV", "formation_energy_in_r2scan_ev": 3.64, "correction_included_in_hse06_ev": 0.14, "bonds_of_the_added_Ni": "O at 1.90, O at 1.91, O at 2.04, O at 2.09 Å", "atoms_with_most_spin": [{"atom": "Ni105", "spin": 1.77}], "other_minima": [{"uncorrected_energy_over_this_in_hse06_ev": 0.12, "unpaired_electrons": 2}], "unpaired_electrons_tried_in_either_method": [0, 2], "starts": {"HSE06": 2, "r²SCAN": 12}, "largest_force_ev_per_angstrom": 0.024, "relaxed_positions_of_atoms_that_moved_over_0.15_angstrom": {"In18": [4.41, 4.37, 8.53], "In22": [6.33, 4.41, 0.12], "O31": [6.46, 2.15, 6.66], "O32": [8.2, 4.8, 7.68], "O47": [5.77, 6.14, 1.82], "O48": [6.16, 3.4, 9.2], "O50": [3.7, 1.32, 5.72], "O53": [3.96, 3.85, 6.5], "O67": [8.09, 3.89, 2.51], "O71": [9.94, 4.19, 4.52], "O84": [4.91, 5.7, 10.24], "Zn95": [7.23, 1.52, 10.48], "Zn98": [5.22, 2.89, 5.38], "Zn100": [9.89, 3.96, 6.42], "Zn102": [8.0, 1.12, 5.57], "Ni105": [4.94, 1.0, 7.37]}}, {"charge": "−2", "unpaired_electrons": 3, "carriers": "some spread over the cell", "bonds_of_the_added_Ni": "O at 1.90, O at 1.91, O at 2.03, O at 2.09 Å", "atoms_with_most_spin": [{"atom": "Ni105", "spin": 1.77}], "other_minima": [{"uncorrected_energy_over_this_in_hse06_ev": 0.0, "unpaired_electrons": 1}, {"uncorrected_energy_over_this_in_hse06_ev": 0.12, "unpaired_electrons": 3}], "unpaired_electrons_tried_in_either_method": [1, 3], "starts": {"HSE06": 5, "r²SCAN": 13}, "largest_force_ev_per_angstrom": 0.02, "relaxed_positions_of_atoms_that_moved_over_0.15_angstrom": {"In22": [6.33, 4.42, 0.14], "O31": [6.45, 2.15, 6.67], "O32": [8.2, 4.79, 7.67], "O47": [5.77, 6.14, 1.82], "O48": [6.16, 3.41, 9.21], "O50": [3.7, 1.31, 5.73], "O53": [3.95, 3.85, 6.51], "O67": [8.08, 3.89, 2.51], "O71": [9.93, 4.2, 4.52], "O73": [6.34, 2.51, 0.91], "O84": [4.9, 5.7, 10.24], "Zn95": [7.23, 1.52, 10.48], "Zn98": [5.21, 2.89, 5.38], "Zn100": [9.87, 3.96, 6.42], "Zn102": [7.99, 1.11, 5.58], "Ni105": [4.95, 0.99, 7.38]}}]}